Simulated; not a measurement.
{"formula": "AlPO4", "space_group": "Ima2", "property": "band gap", "method": {"name": "HSE06, without phonons or spin–orbit coupling, but for the values that name the coupling", "program": "dft"}, "caution": "The crystal's structure or ground state is in some doubt; see the notes after the results.", "values": {"band_gap_eV": 7.41, "gap_type": "direct", "valence_top_at": "Γ", "conduction_bottom_at": "Γ", "least_direct_gap_eV": 7.41, "band_gap_with_spin_orbit_eV": 7.41}, "measured": ["Measured on AlPO4 (phase not stated): optical gap 8.1 eV."], "structure": {"cell": {"a": 18.91, "b": 13.599, "c": 8.428}, "sites": [["Al", "4b", 0.25, 0.1408, 0], ["Al", "8c", 0.0402, 0.6393, 0.5036], ["Al", "8c", 0.0992, 0.0564, 0.5041], ["P", "4b", 0.25, 0.1317, 0.384], ["P", "8c", 0.0391, 0.6428, 0.8771], ["P", "8c", 0.1013, 0.0571, 0.8767], ["O", "4b", 0.25, 0.1329, 0.2041], ["O", "4b", 0.25, 0.2364, 0.4474], ["O", "8c", 0.0604, 0.6294, 0.7038], ["O", "8c", 0.0411, 0.1295, 0.3943], ["O", "8c", 0.0499, 0.1149, 0.9814], ["O", "8c", 0.0606, 0.7449, 0.9325], ["O", "8c", 0.0778, 0.5669, 0.9785], ["O", "8c", 0.0893, 0.5534, 0.3973], ["O", "8c", 0.0888, 0.0854, 0.7035], ["O", "8c", 0.1766, 0.0818, 0.9234], ["O", "8c", 0.1849, 0.0773, 0.4433]], "relaxed_in": "r²SCAN", "starting_structure": "a calculated one from the Materials Project"}, "ground_state": {"method": "r²SCAN", "program": "dft", "energy_above_hull_meV_per_atom": 19, "band_gap_eV": 6.35, "magnetic_order": "none"}, "notes_on_the_results": {"notes": ["Spin–orbit coupling doesn't change the gap in r²SCAN on this structure, and so is taken not to change HSE06's.", "The remaining notes are on the crystal's structure and ground state.", "The crystal's relaxation moved far from the starting structure.", "The crystal lies 19 meV per atom above another structure of this formula, a measured one (COD 9010367) in space group P3_121."], "on_the_method": {"known_error": "In our tests on 19 crystals other than halides to which it gave over 6 eV, HSE06 missed the measured gap, mostly an edge of absorption, by 0.65 eV on average, and was usually too narrow."}}, "run_times": {"this_property": ["HSE06 single point with band energies (60 atoms, 9 k-points, bands at 5 k-points): 1.9 min on 32 vCPUs (Intel Xeon).", "r²SCAN+SOC single point with band energies (60 atoms, 12 k-points, with a search for the band edges over many further k-points): 13 min on 16 vCPUs (Intel Xeon).", "Together these used 4.5 vCPU-hours.", "Of these, the runs added for a study of the band edges with spin–orbit coupling (methods run: r²SCAN+SOC) used 3.5 vCPU-hours.", "A calculation may also rest on runs that weren't added for it."]}}